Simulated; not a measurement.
{"subject": "A step of wet etching: the Si–Sb bond of SiH₂(OH)–SbH₂, attacked in water by ClO⁻, as an oxidant, with 3 further water molecules", "context": "The cluster is a free molecule that stands for one site of antimony-doped silicon, with no lattice to hold it. The etchant is met in alkaline hypochlorite. Clusters and etchants are crossed systematically, so this needn't be a workable etch, and one step's rate isn't a film's etch rate.", "cluster_smiles": "O[SiH2:1][SbH2:2]", "etchant_smiles": "[O-:3][Cl:4]", "numbered_atoms": "1 is the centre, 2 leaves it, and 3 or an atom like it attacks, and parts from 4. Protons on N, O, S and halogens are free to move, so the names are of the starting forms.", "total_charge": -1, "method": {"search": "A learned potential (OrbMol-v2), with a correction for the solvent that we fitted to DFT, searched at random for the complexes, intermediates and saddles, with protons passing directly or by way of the other molecules. It kept only paths on which the named etchant breaks the named bond, though a water may bind the centre too, and which leave the cluster's other bonds whole. So an attack by another of the molecules, on another bond or on a capping group may be faster. Most of that search ran on a quicker network that we taught to copy the potential, which then refined the lowest. A further search sought only a 1,2-shift, in which the oxidant's O binds one end of the bond, and the other end moves on to it as the oxidant splits. All structures are closed shells, so no path by way of radicals, or of the solid's own electrons and holes, was searched.", "structures_and_vibrations": "B3LYP-D4 in PySCF, in a C-PCM continuum of water with SMD's radii (but at least 2 Å for metals), then converged the lowest candidates, followed each saddle downhill to both its ends by relaxations in short steps, and gave the vibrations, by differences of its forces. Its basis is def2-SVP on H to F, and def2-TZVP on heavier atoms without the main groups' f functions, with diffuse functions on N, chalcogens and halogens. Every structure, vibration and energy here is from DFT or beyond. ", "energies": "Final energies are single points by PySCF, in the def2-TZVPD basis with density fitting, in SMD's continuum of water at 25 °C, with SMD18's radii for Br and I and at least 2 Å for each metal. Elements past Kr have def2's scalar-relativistic core potentials, and there is no other relativity, no spin–orbit coupling and no counterpoise correction. The second continuum is C-PCM, with 1.2 times the van der Waals radii (1.32 Å for H, and at least 2.4 Å for metals) and no surface tensions. The values in a vacuum are on the same structures. There most ions with two or more negative charges don't bind their last electrons, which only the basis holds in. CCSD(T) is a composite estimate of its basis limit in a vacuum, with ωB97M-V's solvation energy added: Hartree–Fock in quadruple zeta, MP2's correlation extrapolated from triple and quadruple zeta (both by PySCF), and Psi4's DLPNO-CCSD(T) less its local MP2 in triple zeta, with its normal cut-offs, but for a tight one on pairs and looser ones on triples. The bases are jun-cc-pV(n+d)Z for H, B to F and Al to Cl, cc-pwCVnZ for the d block, and aug-cc-pwCVnZ less its highest diffuse shell for the heavier p block, with core potentials from Cu on. The d block's outer cores and the heavier p block's d shells are correlated, and other cores are frozen. On 14 small reactions of ours, the local approximation was 0.014 eV (0.6% of their mean size) from canonical CCSD(T) on average, and at most 0.04 eV (3%), and bound every complex a little too weakly.", "charges_and_bond_orders": "Charges, Wiberg's bond orders (both in intrinsic atomic orbitals) and frontier levels are ωB97M-V's in SMD. Atoms are numbered by their lines in that point's own structure, and angles are in degrees.", "free_energies": "A free energy adds to each method's energy the zero-point and thermal terms of a rigid rotor and harmonic oscillator, with Grimme's free-rotor entropy for soft modes, at 1 mol/L. Each state is the lowest arrangement that was found for it, with no symmetry number or entropy of conformers, so values are for one bond. Changes of conformer and of hydrogen bonds, the moves of protons away from an intermediate's centre or within the reactants' and products' complexes, and a metal's uptake of water are all taken to be fast.", "barriers_and_rates": "The barrier is the largest rise in free energy along the path, from the separate reactants, their complex, or any intermediate that is reached before that rise's top. B3LYP-D4, with estimated thermal terms, judges which minima off the path are so reached. But where such a minimum seemed deep enough to raise the barrier, and its way in lay within about 30 kJ/mol of that top, ωB97M-V at 25 °C settles it for all methods. Every method's barrier is along the path that is lowest by ωB97M-V, which needn't be its own lowest. Rates are Eyring's, with no tunnelling or recrossing. The continuum is that of pure water at 25 °C at every temperature, which is a rough stand-in for a hot or concentrated bath, and its own entropy is counted in the energy. Bringing molecules together costs a gas's entropy here, so a barrier from the separate reactants probably grows too fast with temperature, by roughly 15 kJ/mol in 100 K, and these rates give no reliable activation energy."}, "known_errors": "These calculations missed their check against measurements, in every method. On 31 measured rates of molecules in water, ωB97M-V's barriers are 13 kJ/mol (17%) off on average, which is over a hundredfold in rate. It orders 49 of 53 clearly different pairs of molecules' rates rightly, but its differences are about as far off as the measured ones are large. Against 19 etch rates of Si, Ge and their compounds, each taken as one site's barrier, it's 27 kJ/mol (30%) off, and orders only 16 of 21 clear pairs rightly, so it doesn't predict selectivities. Its 22 activation energies are 30 kJ/mol (51%) too low on average. No molecule tested an oxidation, fluoride's attack on Si, or any bond of Si or Ge but Si–O, and nothing tested HfO₂, ZrO₂, a low-k film or any III–V compound but AlN. The products' complex is the lowest oxidised form that was found, which may lie further steps beyond the last saddle. The search sought only the transfer of the oxidant's O, and not of its Cl, which may be much faster. In our own tests, three new searches in place of the one, with an earlier and less thorough way of following them up, moved 102 barriers by 4 kJ/mol (6%) on average, 13 of them by over 10, and by at most 26. Converging and vibrating the structures again in a triple-zeta basis on every atom moved 21 smaller cases' barriers by 1.2 kJ/mol (1.4%) on average, and by at most 4. The forces leave out the grid's response. Adding it, on a finer grid, moved 34 structures' free energies by 0.3 kJ/mol on average (0.4% of a typical barrier), and by at most 3.", "separate_reactants": {"about": "The zero of every level is the cluster alone at 1 mol/L, and the etchant together with its waters at 1 mol/L, each in the continuum.", "cluster": {"centre": "Si2", "centre's_charge": 0.86, "centre's_neighbours": [{"atoms": "Si2–Sb3", "group": "SbH₂, which leaves", "length_ang": 2.596, "bond_order": 0.99, "charge": 0.19}, {"atoms": "Si2–O1", "group": "OH", "length_ang": 1.67, "bond_order": 0.74, "charge": -0.91, "hydrogen_bonds_accepted": 0, "angle_from_the_leaving_atom": 115}, {"atoms": "Si2–H5", "group": "H", "length_ang": 1.489, "bond_order": 0.9, "charge": -0.18, "angle_from_the_leaving_atom": 109}, {"atoms": "Si2–H6", "group": "H", "length_ang": 1.483, "bond_order": 0.92, "charge": -0.16, "angle_from_the_leaving_atom": 111}], "highest_filled_eV": -8.729, "lowest_empty_eV": 1.001}, "etchant_with_its_waters": {"molecules": "OCl⁻ + 3 H₂O", "highest_filled_eV": -9.177, "imaginary_modes_counted_as_real_per_cm": ["35i"]}}, "mechanism": "oxidation in one step", "lowest_path_found": [{"point": "the reactants' complex", "molecules": "SbSiH₅O + OCl⁻ + 3 H₂O", "free_energy_at_25_C_kJ_per_mol": {"ωB97M-V": 21.0, "PBE0-D3(BJ)": 16.4, "r²SCAN-D4": 15.1, "LC-ωPBE-D3(BJ)": 20.4, "CCSD(T)": 22.2, "ωB97M-V in C-PCM": 22.7}, "energy_without_thermal_terms_by_ωB97M-V_kJ_per_mol": -43.5, "centre": "Si2", "centre's_charge": 0.85, "centre's_neighbours": [{"atoms": "Si2–Sb3", "group": "SbH₂, which leaves", "length_ang": 2.602, "bond_order": 0.97, "charge": 0.15}, {"atoms": "Si2–O1", "group": "OH", "length_ang": 1.656, "bond_order": 0.77, "charge": -0.93, "hydrogen_bonds_accepted": 1, "angle_from_the_leaving_atom": 110}, {"atoms": "Si2–H10", "group": "H", "length_ang": 1.49, "bond_order": 0.9, "charge": -0.18, "angle_from_the_leaving_atom": 108}, {"atoms": "Si2–H11", "group": "H", "length_ang": 1.485, "bond_order": 0.92, "charge": -0.16, "angle_from_the_leaving_atom": 113}]}, {"point": "saddle 1", "what": "Between the two ends of its descents, Si2–O4 forms, Sb3–O4 forms, Si2–Sb3 breaks and O4–Cl5 breaks.", "unstable_mode_per_cm": "130i", "that_mode_mostly_changes": ["Si2–O4"], "free_energy_at_25_C_kJ_per_mol": {"ωB97M-V": 35.6, "PBE0-D3(BJ)": 43.0, "r²SCAN-D4": 32.0, "LC-ωPBE-D3(BJ)": 43.9, "CCSD(T)": 38.2, "ωB97M-V in C-PCM": 38.8}, "energy_without_thermal_terms_by_ωB97M-V_kJ_per_mol": -28.3, "centre": "Si2", "centre's_charge": 0.9, "centre's_neighbours": [{"atoms": "Si2–Sb3", "group": "SbH₂, which leaves", "length_ang": 2.635, "bond_order": 0.9, "charge": 0.11}, {"atoms": "Si2–O1", "group": "OH", "length_ang": 1.683, "bond_order": 0.72, "charge": -0.92, "hydrogen_bonds_accepted": 0, "angle_from_the_leaving_atom": 115}, {"atoms": "Si2–O4", "group": "O(Cl)", "length_ang": 2.142, "bond_order": 0.26, "charge": -0.72, "hydrogen_bonds_accepted": 3, "angle_from_the_leaving_atom": 79}, {"atoms": "Si2–H10", "group": "H", "length_ang": 1.518, "bond_order": 0.82, "charge": -0.25, "angle_from_the_leaving_atom": 96}, {"atoms": "Si2–H11", "group": "H", "length_ang": 1.489, "bond_order": 0.87, "charge": -0.2, "angle_from_the_leaving_atom": 124}], "other_changing_bonds": [{"atoms": "Sb3–O4", "length_ang": 3.053, "bond_order": 0.04}, {"atoms": "O4–Cl5", "length_ang": 1.732, "bond_order": 0.96}]}, {"point": "the products' complex", "molecules": "SbSiH₅O₂Cl⁻ + 3 H₂O", "free_energy_at_25_C_kJ_per_mol": {"ωB97M-V": -386.5, "PBE0-D3(BJ)": -369.9, "r²SCAN-D4": -383.3, "LC-ωPBE-D3(BJ)": -378.2, "CCSD(T)": -383.7, "ωB97M-V in C-PCM": -397.1}, "energy_without_thermal_terms_by_ωB97M-V_kJ_per_mol": -462.9, "centre": "Si2", "centre's_charge": 1.35, "centre's_neighbours": [{"atoms": "Si2–Sb3", "group": "SbH₂(Cl)(O), which leaves", "length_ang": 3.46, "bond_order": 0, "charge": 0.75}, {"atoms": "Si2–O1", "group": "OH", "length_ang": 1.655, "bond_order": 0.75, "charge": -0.95, "hydrogen_bonds_accepted": 0}, {"atoms": "Si2–O4", "group": "O(Sb)", "length_ang": 1.621, "bond_order": 0.85, "charge": -1.04, "hydrogen_bonds_accepted": 1}, {"atoms": "Si2–H10", "group": "H", "length_ang": 1.486, "bond_order": 0.87, "charge": -0.21}, {"atoms": "Si2–H11", "group": "H", "length_ang": 1.491, "bond_order": 0.84, "charge": -0.24}]}], "barrier": {"at_25_C_kJ_per_mol": {"ωB97M-V": 35.6, "PBE0-D3(BJ)": 43.0, "r²SCAN-D4": 32.0, "LC-ωPBE-D3(BJ)": 43.9, "CCSD(T)": 38.2, "ωB97M-V in C-PCM": 38.8}, "range_over_the_methods_kJ_per_mol": 11.9, "that_range_as_percent_of_ωB97M-V's_barrier": 33, "by_ωB97M-V_it_runs": "from the separate reactants to saddle 1", "its_parts_by_ωB97M-V_kJ_per_mol": {"energy_in_a_vacuum": -68.1, "the_continuum": 39.8, "zero_point_energy": 9.8, "thermal_enthalpy": 0.2, "minus_T_times_entropy": 54.0}, "the_same_rise_by_the_structures'_B3LYP-D4_kJ_per_mol": 51.6}, "rates": [{"celsius": 25, "barrier_by_ωB97M-V_kJ_per_mol": 35.6, "log10_of_the_rate_per_second_with_1_mol_per_L_of_etchant": {"ωB97M-V": 6.5, "PBE0-D3(BJ)": 5.3, "r²SCAN-D4": 7.2, "LC-ωPBE-D3(BJ)": 5.1, "CCSD(T)": 6.1, "ωB97M-V in C-PCM": 6.0}, "log10_of_the_dilute_rate_constant_from_the_separate_reactants_by_ωB97M-V_L_per_mol_s": 6.5}, {"celsius": 80, "barrier_by_ωB97M-V_kJ_per_mol": 45.6, "log10_of_the_rate_per_second_with_1_mol_per_L_of_etchant": {"ωB97M-V": 6.1, "PBE0-D3(BJ)": 5.0, "r²SCAN-D4": 6.7, "LC-ωPBE-D3(BJ)": 4.9, "CCSD(T)": 5.8, "ωB97M-V in C-PCM": 5.7}}], "another_path": {"mechanism": "oxidation in several steps", "points": ["the reactants' complex", {"point": "saddle 2", "what": "Between the two ends of its descents, Si2–O4 forms.", "unstable_mode_per_cm": "67i", "that_mode_mostly_changes": ["Si2–O4"], "free_energy_at_25_C_kJ_per_mol": {"ωB97M-V": 35.7, "PBE0-D3(BJ)": 39.7, "r²SCAN-D4": 34.7, "LC-ωPBE-D3(BJ)": 40.6, "CCSD(T)": 39.3, "ωB97M-V in C-PCM": 33.0}, "energy_without_thermal_terms_by_ωB97M-V_kJ_per_mol": -31.4, "centre": "Si2", "centre's_charge": 0.88, "centre's_neighbours": [{"atoms": "Si2–Sb3", "group": "SbH₂, which leaves", "length_ang": 2.611, "bond_order": 0.94, "charge": 0.13}, {"atoms": "Si2–O1", "group": "OH", "length_ang": 1.68, "bond_order": 0.72, "charge": -0.9, "hydrogen_bonds_accepted": 0, "angle_from_the_leaving_atom": 120}, {"atoms": "Si2–O4", "group": "O(Cl)", "length_ang": 2.31, "bond_order": 0.19, "charge": -0.74, "hydrogen_bonds_accepted": 2, "angle_from_the_leaving_atom": 84}, {"atoms": "Si2–H10", "group": "H", "length_ang": 1.509, "bond_order": 0.84, "charge": -0.23, "angle_from_the_leaving_atom": 101}, {"atoms": "Si2–H11", "group": "H", "length_ang": 1.486, "bond_order": 0.88, "charge": -0.2, "angle_from_the_leaving_atom": 114}], "other_imaginary_modes_counted_as_real_per_cm": ["3i"]}, {"point": "intermediate 1", "what": "an adduct", "molecules": "SbSiH₅O₂Cl⁻ + 3 H₂O", "free_energy_at_25_C_kJ_per_mol": {"ωB97M-V": 25.2, "PBE0-D3(BJ)": 25.5, "r²SCAN-D4": 17.2, "LC-ωPBE-D3(BJ)": 35.1, "CCSD(T)": 28.3, "ωB97M-V in C-PCM": 14.2}, "energy_without_thermal_terms_by_ωB97M-V_kJ_per_mol": -44.9, "centre": "Si2", "centre's_charge": 1.1, "centre's_neighbours": [{"atoms": "Si2–Sb3", "group": "SbH₂, which leaves", "length_ang": 2.87, "bond_order": 0.6, "charge": -0.24}, {"atoms": "Si2–O1", "group": "OH", "length_ang": 1.677, "bond_order": 0.7, "charge": -0.9, "hydrogen_bonds_accepted": 1, "angle_from_the_leaving_atom": 93}, {"atoms": "Si2–O4", "group": "O(Cl)", "length_ang": 1.798, "bond_order": 0.49, "charge": -0.75, "hydrogen_bonds_accepted": 0, "angle_from_the_leaving_atom": 167}, {"atoms": "Si2–H10", "group": "H", "length_ang": 1.491, "bond_order": 0.83, "charge": -0.2, "angle_from_the_leaving_atom": 84}, {"atoms": "Si2–H11", "group": "H", "length_ang": 1.485, "bond_order": 0.86, "charge": -0.21, "angle_from_the_leaving_atom": 90}]}, {"point": "saddle 3", "what": "Between the two ends of its descents, Si2–Sb3 breaks.", "unstable_mode_per_cm": "45i", "that_mode_mostly_changes": ["Si2–Sb3"], "free_energy_at_25_C_kJ_per_mol": {"ωB97M-V": 26.2, "PBE0-D3(BJ)": 32.9, "r²SCAN-D4": 24.9, "LC-ωPBE-D3(BJ)": 39.4, "CCSD(T)": 31.1, "ωB97M-V in C-PCM": 13.3}, "energy_without_thermal_terms_by_ωB97M-V_kJ_per_mol": -43.3, "centre": "Si2", "centre's_charge": 1.27, "centre's_neighbours": [{"atoms": "Si2–Sb3", "group": "SbH₂, which leaves", "length_ang": 3.429, "bond_order": 0.24, "charge": -0.53}, {"atoms": "Si2–O1", "group": "OH", "length_ang": 1.645, "bond_order": 0.76, "charge": -0.91, "hydrogen_bonds_accepted": 1, "angle_from_the_leaving_atom": 83}, {"atoms": "Si2–O4", "group": "O(Cl)", "length_ang": 1.726, "bond_order": 0.6, "charge": -0.73, "hydrogen_bonds_accepted": 0, "angle_from_the_leaving_atom": 169}, {"atoms": "Si2–H10", "group": "H", "length_ang": 1.471, "bond_order": 0.87, "charge": -0.18, "angle_from_the_leaving_atom": 75}, {"atoms": "Si2–H11", "group": "H", "length_ang": 1.471, "bond_order": 0.88, "charge": -0.19, "angle_from_the_leaving_atom": 80}]}, {"point": "intermediate 2", "what": "an intermediate with the bond broken and a new group on the centre", "molecules": "SiH₃O₂Cl + SbH₂⁻ + 3 H₂O", "free_energy_at_25_C_kJ_per_mol": {"ωB97M-V": 15.6, "PBE0-D3(BJ)": 24.6, "r²SCAN-D4": 19.2, "LC-ωPBE-D3(BJ)": 28.8, "CCSD(T)": 20.1, "ωB97M-V in C-PCM": -0.2}, "energy_without_thermal_terms_by_ωB97M-V_kJ_per_mol": -48.6, "centre": "Si2", "centre's_charge": 1.36, "centre's_neighbours": [{"atoms": "Si2–Sb3", "group": "SbH₂, which leaves", "length_ang": 5.151, "bond_order": 0, "charge": -0.59}, {"atoms": "Si2–O1", "group": "OH", "length_ang": 1.624, "bond_order": 0.83, "charge": -0.94, "hydrogen_bonds_accepted": 0, "angle_from_the_leaving_atom": 64}, {"atoms": "Si2–O4", "group": "O(Cl)", "length_ang": 1.697, "bond_order": 0.66, "charge": -0.73, "hydrogen_bonds_accepted": 0, "angle_from_the_leaving_atom": 49}, {"atoms": "Si2–H10", "group": "H", "length_ang": 1.478, "bond_order": 0.87, "charge": -0.19, "angle_from_the_leaving_atom": 113}, {"atoms": "Si2–H11", "group": "H", "length_ang": 1.474, "bond_order": 0.89, "charge": -0.18, "angle_from_the_leaving_atom": 130}]}, {"point": "saddle 4", "what": "Between the two ends of its descents, Sb3–O4 forms and O4–Cl5 breaks.", "unstable_mode_per_cm": "280i", "that_mode_mostly_changes": ["O4–Cl5", "Sb3–O4"], "free_energy_at_25_C_kJ_per_mol": {"ωB97M-V": 28.9, "PBE0-D3(BJ)": 34.0, "r²SCAN-D4": 17.7, "LC-ωPBE-D3(BJ)": 47.1, "CCSD(T)": 31.1, "ωB97M-V in C-PCM": 15.3}, "energy_without_thermal_terms_by_ωB97M-V_kJ_per_mol": -32.0, "centre": "Si2", "centre's_charge": 1.34, "centre's_neighbours": [{"atoms": "Si2–Sb3", "group": "SbH₂, which leaves", "length_ang": 4.027, "bond_order": 0.03, "charge": -0.55}, {"atoms": "Si2–O1", "group": "OH", "length_ang": 1.628, "bond_order": 0.82, "charge": -0.94, "hydrogen_bonds_accepted": 0, "angle_from_the_leaving_atom": 112}, {"atoms": "Si2–O4", "group": "O(Cl)", "length_ang": 1.698, "bond_order": 0.66, "charge": -0.7, "hydrogen_bonds_accepted": 0, "angle_from_the_leaving_atom": 61}, {"atoms": "Si2–H10", "group": "H", "length_ang": 1.475, "bond_order": 0.89, "charge": -0.19, "angle_from_the_leaving_atom": 141}, {"atoms": "Si2–H11", "group": "H", "length_ang": 1.476, "bond_order": 0.86, "charge": -0.19, "angle_from_the_leaving_atom": 46}], "other_changing_bonds": [{"atoms": "Sb3–O4", "length_ang": 3.537, "bond_order": 0}, {"atoms": "O4–Cl5", "length_ang": 1.788, "bond_order": 0.94}]}, "the products' complex"], "barrier_at_25_C_kJ_per_mol": {"ωB97M-V": 35.7, "PBE0-D3(BJ)": 39.7, "r²SCAN-D4": 34.7, "LC-ωPBE-D3(BJ)": 47.1, "CCSD(T)": 39.3, "ωB97M-V in C-PCM": 33.0}}, "a_third_path": {"mechanism": "oxidation in several steps", "points": ["the reactants' complex", "saddle 2", "intermediate 1", {"point": "saddle 5", "what": "Between the two ends of its descents, Sb3–O4 forms, Si2–Sb3 breaks and O4–Cl5 breaks.", "unstable_mode_per_cm": "97i", "that_mode_mostly_changes": ["Sb3–O4"], "free_energy_at_25_C_kJ_per_mol": {"ωB97M-V": 37.1, "PBE0-D3(BJ)": 40.9, "r²SCAN-D4": 39.0, "LC-ωPBE-D3(BJ)": 40.6, "CCSD(T)": 40.9, "ωB97M-V in C-PCM": 27.4}, "energy_without_thermal_terms_by_ωB97M-V_kJ_per_mol": -32.9, "centre": "Si2", "centre's_charge": 0.87, "centre's_neighbours": [{"atoms": "Si2–Sb3", "group": "SbH₂, which leaves", "length_ang": 2.62, "bond_order": 0.92, "charge": 0.1}, {"atoms": "Si2–O1", "group": "OH", "length_ang": 1.777, "bond_order": 0.55, "charge": -0.92, "hydrogen_bonds_accepted": 1, "angle_from_the_leaving_atom": 98}, {"atoms": "Si2–O4", "group": "O(Cl)", "length_ang": 1.98, "bond_order": 0.37, "charge": -0.75, "hydrogen_bonds_accepted": 1, "angle_from_the_leaving_atom": 82}, {"atoms": "Si2–H10", "group": "H", "length_ang": 1.484, "bond_order": 0.88, "charge": -0.19, "angle_from_the_leaving_atom": 123}, {"atoms": "Si2–H11", "group": "H", "length_ang": 1.488, "bond_order": 0.89, "charge": -0.2, "angle_from_the_leaving_atom": 115}], "other_changing_bonds": [{"atoms": "Sb3–O4", "length_ang": 3.058, "bond_order": 0.04}]}, "the products' complex"], "barrier_at_25_C_kJ_per_mol": {"ωB97M-V": 37.1, "PBE0-D3(BJ)": 40.9, "r²SCAN-D4": 39.0, "LC-ωPBE-D3(BJ)": 40.6, "CCSD(T)": 40.9, "ωB97M-V in C-PCM": 33.0}}, "rival_saddles": [{"between_the_same_states_as": "saddle 1", "point": "saddle 6", "what": "Between the two ends of its descents, Si2–O4 forms, Sb3–O4 forms, Si2–Sb3 breaks and O4–Cl5 breaks.", "unstable_mode_per_cm": "105i", "that_mode_mostly_changes": ["Si2–O4"], "free_energy_at_25_C_kJ_per_mol": {"ωB97M-V": 37.5, "PBE0-D3(BJ)": 40.7, "r²SCAN-D4": 35.2, "LC-ωPBE-D3(BJ)": 43.4, "CCSD(T)": 41.2, "ωB97M-V in C-PCM": 35.6}, "energy_without_thermal_terms_by_ωB97M-V_kJ_per_mol": -33.7, "centre": "Si2", "centre's_charge": 0.89, "centre's_neighbours": [{"atoms": "Si2–Sb3", "group": "SbH₂, which leaves", "length_ang": 2.621, "bond_order": 0.92, "charge": 0.12}, {"atoms": "Si2–O1", "group": "OH", "length_ang": 1.683, "bond_order": 0.72, "charge": -0.91, "hydrogen_bonds_accepted": 0, "angle_from_the_leaving_atom": 117}, {"atoms": "Si2–O4", "group": "O(Cl)", "length_ang": 2.281, "bond_order": 0.2, "charge": -0.73, "hydrogen_bonds_accepted": 2, "angle_from_the_leaving_atom": 77}, {"atoms": "Si2–H10", "group": "H", "length_ang": 1.486, "bond_order": 0.88, "charge": -0.2, "angle_from_the_leaving_atom": 118}, {"atoms": "Si2–H11", "group": "H", "length_ang": 1.508, "bond_order": 0.84, "charge": -0.23, "angle_from_the_leaving_atom": 101}], "other_changing_bonds": [{"atoms": "Sb3–O4", "length_ang": 3.078, "bond_order": 0}]}], "net_reaction": {"about": "That bond's reaction with the neutral reagent, between separate molecules in the continuum with no explicit water, each at 1 mol/L but for water, which is pure. The path's own products may differ from these, as by taking up water. Against eight measured equilibria, ωB97M-V's net reactions are 28 kJ/mol (109%) too favourable for the four in which HF replaces a borate's OH, and 6 (47%) off on average for the rest.", "smiles": "OCl + O[SiH2][SbH2] >> Cl + O[SiH2][O][SbH2]", "free_energy_at_25_C_kJ_per_mol": {"ωB97M-V": -339.5, "PBE0-D3(BJ)": -317.5, "r²SCAN-D4": -332.7, "LC-ωPBE-D3(BJ)": -336.3, "CCSD(T)": -342.2, "ωB97M-V in C-PCM": -333.2}, "energy_without_thermal_terms_by_ωB97M-V_kJ_per_mol": -344.2}, "other_saddles_or_held_points": {"about": "These are the structures' own B3LYP-D4 energies, with no thermal terms, above the reactants' complex. None is on the paths above.", "list": [{"between": ["an intermediate with the bond whole, after the oxidant has split", "an intermediate with the bond whole, after the oxidant has split"], "is_a_saddle": false, "energy_kJ_per_mol": -201.7, "changing_bonds_ang": ["Sb–O 3.65"]}, {"between": ["the products' complex", "an intermediate with the bond whole, after the oxidant has split"], "is_a_saddle": true, "energy_kJ_per_mol": -190.9, "changing_bonds_ang": ["Si–Sb 2.81", "Si–Cl 3.33"]}, {"between": ["an intermediate with the bond whole, after the oxidant has split", "an intermediate with the bond whole, after the oxidant has split"], "is_a_saddle": true, "energy_kJ_per_mol": -177.1, "changing_bonds_ang": ["O–H 1.21", "O–H 1.46", "O–H 1.21", "O–H 1.06"]}, {"between": ["the reactants' complex", "an intermediate with the bond whole, after the oxidant has split"], "is_a_saddle": true, "energy_kJ_per_mol": 46.2, "changing_bonds_ang": ["Sb–O 2.50", "O–Cl 1.97"]}]}, "starts_in_the_search": 12555, "series": ["SiH₂(OH) bound to a dopant, in which what changes is the group that leaves", "SiH₂(OH)–SbH₂ with each etchant"], "structures_ang": {"the separate cluster": ["O -0.702 0.194 1.533", "Si -0.836 0.371 -0.122", "Sb 1.322 -0.188 -1.454", "H -0.374 -0.653 1.872", "H -1.944 -0.478 -0.640", "H -1.207 1.795 -0.306", "H 2.279 0.631 -0.284", "H 1.463 -1.673 -0.599"], "the reactants' complex": ["O -0.641 -0.289 -1.566", "Si -1.889 0.347 -0.683", "Sb -1.004 1.330 1.557", "O 0.998 -1.595 -0.100", "Cl 1.815 -2.820 -0.947", "O -0.638 -2.552 1.791", "O 1.474 1.596 -1.947", "O 2.560 0.493 0.406", "H 0.022 -0.864 -1.034", "H -2.905 -0.695 -0.360", "H -2.537 1.367 -1.545", "H -2.574 1.931 1.926", "H -0.568 2.808 0.794", "H -0.014 -2.218 1.087", "H -0.885 -1.754 2.282", "H 0.696 1.003 -1.973", "H 1.929 1.314 -1.122", "H 2.157 0.925 1.175", "H 2.005 -0.328 0.259"], "saddle 1": ["O -0.889 -2.156 -1.326", "Si 0.532 -1.643 -0.584", "Sb 0.268 -0.914 1.934", "O -0.142 0.378 -0.802", "Cl -0.344 0.970 -2.417", "O 2.344 1.718 -0.470", "O -2.859 -0.123 -0.453", "O -0.840 2.531 0.877", "H -1.631 -1.526 -1.314", "H 1.045 -3.042 -0.292", "H 1.624 -1.176 -1.482", "H 1.333 0.430 1.900", "H 1.550 -1.957 2.416", "H 2.658 1.536 0.428", "H 1.496 1.226 -0.523", "H -3.043 -0.477 0.430", "H -1.936 0.206 -0.396", "H -0.601 2.238 1.769", "H -0.566 1.781 0.304"], "the products' complex": ["O 0.357 2.144 0.651", "Si 0.826 1.091 1.839", "Sb -0.719 -1.979 1.437", "O 0.875 -0.450 1.338", "Cl -3.004 -3.535 1.162", "O -1.677 1.167 -0.870", "O 1.995 -0.887 -1.052", "O -0.018 -0.035 -2.685", "H -0.421 1.859 0.104", "H 2.174 1.564 2.245", "H -0.106 1.213 2.996", "H -1.844 -0.697 1.667", "H -0.828 -1.847 -0.270", "H -2.014 0.440 -0.321", "H -1.120 0.718 -1.557", "H 1.628 -0.715 -0.140", "H 2.798 -0.348 -1.107", "H 0.342 0.619 -3.303", "H 0.755 -0.323 -2.133"], "saddle 2": ["O 0.267 0.624 1.652", "Si 1.807 0.744 0.991", "Sb 3.019 -1.378 0.071", "O 0.551 0.551 -0.937", "Cl 1.398 0.844 -2.375", "O -3.030 -0.126 0.299", "O -1.081 -1.525 -1.023", "O -1.689 2.119 -0.836", "H -0.460 0.491 1.026", "H 2.530 0.930 2.303", "H 2.175 1.999 0.286", "H 1.570 -2.299 0.042", "H 3.388 -1.956 1.652", "H -3.894 -0.363 -0.068", "H -2.383 -0.722 -0.157", "H -0.644 -2.230 -0.522", "H -0.412 -0.778 -1.041", "H -0.833 1.630 -0.925", "H -2.279 1.444 -0.440"], "intermediate 1": ["O 0.822 0.565 -0.820", "Si 1.335 -1.030 -0.760", "Sb -0.158 -1.583 1.628", "O 2.073 -1.020 -2.400", "Cl 3.442 0.011 -2.652", "O -2.567 1.229 0.902", "O 0.051 1.982 1.391", "O -1.787 0.834 -1.719", "H 0.596 1.016 0.032", "H 0.475 -2.095 -1.352", "H 2.606 -1.294 -0.040", "H 0.595 -3.128 1.827", "H 0.933 -0.879 2.772", "H -2.377 1.043 -0.050", "H -2.575 0.352 1.321", "H -0.911 1.762 1.322", "H 0.348 1.536 2.200", "H -2.071 -0.015 -2.091", "H -0.830 0.714 -1.512"], "saddle 3": ["O 0.742 0.507 -1.015", "Si 1.563 -0.918 -1.064", "Sb -0.529 -1.748 1.523", "O 2.518 -0.787 -2.496", "Cl 3.711 0.466 -2.512", "O -2.426 1.420 1.022", "O 0.289 1.833 1.250", "O -1.981 0.596 -1.583", "H 0.623 0.984 -0.143", "H 0.807 -2.079 -1.558", "H 2.544 -1.079 0.021", "H 0.054 -3.238 2.196", "H 0.385 -0.857 2.696", "H -2.359 1.113 0.084", "H -2.522 0.598 1.532", "H -0.698 1.748 1.251", "H 0.580 1.243 1.965", "H -2.295 -0.315 -1.690", "H -1.005 0.514 -1.482"], "intermediate 2": ["O 2.453 0.838 0.162", "Si 2.173 0.513 -1.405", "Sb -0.427 -2.350 1.998", "O 1.195 -0.856 -1.625", "Cl 1.814 -2.332 -1.005", "O -2.115 -0.395 -0.635", "O 0.317 1.212 1.654", "O -1.365 2.209 -0.290", "H 1.663 1.008 0.766", "H 1.325 1.511 -2.089", "H 3.481 0.286 -2.044", "H -1.865 -2.567 2.943", "H -1.082 -3.363 0.758", "H -1.667 -0.855 0.117", "H -3.060 -0.562 -0.491", "H -0.033 0.294 1.727", "H -0.296 1.651 1.012", "H -0.824 2.464 -1.054", "H -1.687 1.296 -0.497"], "saddle 4": ["O 1.081 -0.387 -2.131", "Si 1.777 0.889 -1.398", "Sb 0.528 1.271 2.412", "O 0.655 2.107 -1.021", "Cl 0.099 2.978 -2.481", "O -0.096 -2.586 1.299", "O -1.045 -1.525 -1.076", "O -2.243 0.702 0.061", "H 0.286 -0.843 -1.713", "H 2.770 1.435 -2.342", "H 2.374 0.572 -0.086", "H -0.679 0.694 3.517", "H 1.159 -0.337 2.262", "H -0.804 -2.884 1.892", "H 0.219 -1.749 1.697", "H -0.741 -1.978 -0.254", "H -1.547 -0.745 -0.739", "H -2.310 1.454 -0.548", "H -1.482 0.933 0.650"], "saddle 5": ["O -1.827 1.463 -0.558", "Si -0.556 1.234 0.662", "Sb 1.514 1.834 -0.828", "O 0.863 0.743 1.953", "Cl 1.174 1.701 3.319", "O 0.273 -2.524 -0.889", "O -1.602 -0.762 -2.104", "O 1.401 -1.868 1.653", "H -1.789 2.298 -1.048", "H -1.017 -0.157 0.901", "H -0.989 2.306 1.598", "H 0.761 1.548 -2.352", "H 2.128 0.232 -0.788", "H 0.605 -2.202 -0.023", "H -0.355 -1.845 -1.218", "H -1.740 0.075 -1.586", "H -2.460 -1.212 -2.081", "H 1.259 -0.906 1.855", "H 2.358 -1.957 1.534"], "saddle 6": ["O 0.484 2.518 -1.364", "Si -0.547 1.268 -1.820", "Sb 0.419 -1.166 -1.748", "O -0.550 0.801 0.412", "Cl -1.341 1.940 1.419", "O 1.094 -1.842 2.681", "O 1.954 0.503 1.353", "O -1.424 -1.530 1.451", "H 0.692 2.528 -0.418", "H -1.993 1.464 -1.535", "H -0.490 1.557 -3.299", "H -1.140 -1.860 -1.542", "H 0.297 -1.328 -3.459", "H 0.189 -1.841 2.296", "H 1.506 -1.050 2.269", "H 2.477 0.230 0.584", "H 1.035 0.636 0.989", "H -1.134 -0.680 1.018", "H -1.528 -2.148 0.712"]}, "run_times": ["search by a learned potential (OrbMol-v2) plus a model of solvation, 3 runs (11 to 19 atoms): 90 to 2,201 s each on 16 vCPUs (AMD EPYC, Intel Xeon).", "convergence of saddles, with the descents to their ends, by B3LYP-D4 in C-PCM water, in PySCF, 10 runs (19 atoms): 233 to 1,721 s each on 8 vCPUs (AMD EPYC, Intel Xeon).", "relaxation of the lowest candidates by B3LYP-D4 in C-PCM water, in PySCF, 5 runs (19 atoms): 37 to 716 s each on 8 vCPUs (AMD EPYC, Intel Xeon).", "search by a learned potential (OrbMol-v2) plus a model of solvation, 2 runs (19 atoms): 268 to 278 s each on 32 vCPUs (AMD EPYC).", "vibrations by B3LYP-D4 in C-PCM water, in PySCF, 10 runs (19 atoms): 333 to 492 s each on 16 vCPUs (AMD EPYC, Intel Xeon).", "def2-TZVPD single points in PySCF, in four functionals in SMD water, and in ωB97M-V also in C-PCM and a vacuum, 16 runs (2 to 19 atoms): 9 to 738 s each on 4 vCPUs (AMD EPYC, Intel Xeon).", "search by a learned potential (OrbMol-v2) plus a model of solvation, 4 runs (2 to 9 atoms): 9 to 190 s each on 4 vCPUs (AMD EPYC).", "relaxation of the lowest candidates by B3LYP-D4 in C-PCM water, in PySCF, 5 runs (2 to 11 atoms): 16 to 142 s each on 4 vCPUs (AMD EPYC, Intel Xeon).", "vibrations by B3LYP-D4 in C-PCM water, in PySCF, 5 runs (2 to 11 atoms): 7 to 135 s each on 4 vCPUs (AMD EPYC)."]}